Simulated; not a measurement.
{"formula": "In3NpCl7", "space_group": "Cm", "property": "magnetic ground state among collinear orders", "method": {"name": "r²SCAN+rVV10", "program": "dft", "known_error": "On compounds of Ce, Yb and the actinides in our tests, it told rightly whether a magnet has a net moment or is an antiferromagnet in 29 of 41, and gave moments to 30 of 43 that have no magnetic order."}, "notes": ["The moments are spins alone, and a site's is that within a sphere whose radius is about 0.4 of its atom's shortest bond.", "The values with spin–orbit coupling rest on a further run, with no atom moved and the spins started along c. All the others leave it out. A small change in an actinide's spin doesn't show that the coupling matters little.", "A partly filled 5f shell has several states in r²SCAN, and a calculation can end in one that is up to 0.1 eV per atom above the lowest, with another gap and another ranking of the magnetic orders.", "The moments on neptunium are the spins alone, without the orbital moment, which opposes the spin and is usually as large or larger. The real moments on neptunium, and their order, may be quite different, or they may vanish.", "r²SCAN puts the filled 5f levels of neptunium too high and the empty ones too low, so the real gap may be much wider than r²SCAN's, as it was by 1.5 to 2 eV in our tests of three dioxides."], "caution": "Some of these results are doubtful; see the notes after them.", "structure": {"cell": {"a": 9.71, "b": 9.535, "c": 7.531, "beta": 112.78}, "sites": [["In", "2a", 0, 0, 0], ["In", "4b", -0.0187, 0.2349, 0.5733], ["Np", "2a", 0.5471, 0, 0.1091], ["Cl", "2a", 0.3894, 0, 0.3289], ["Cl", "2a", 0.636, 0, 0.813], ["Cl", "2a", 0.8666, 0, 0.2633], ["Cl", "4b", 0.1452, 0.2619, 0.3138], ["Cl", "4b", 0.3489, 0.1824, 0.8944]], "relaxed_in": "r²SCAN+rVV10", "starting_structure": "a calculated one from the Alexandria database"}, "values": {"magnetic_order": "ferromagnetic", "kind_of_order_is_decided_in_this_method": false, "net_moment_μB_per_formula_unit": 3.0, "magnetisation_T": 0.11, "site_moments_μB": {"Np": 2.9}, "with_spin_orbit": {"sizes_of_spin_moments_μB": {"Np": 2.75}, "net_spin_moment_μB_per_formula_unit": 2.88}, "without_it_on_the_same_k_points": {"sizes_of_spin_moments_μB": {"Np": 2.9}, "net_spin_moment_μB_per_formula_unit": 3.0}, "list_of_orders": [{"order": "parallel spins", "energy_meV_per_magnetic_atom": 0}, {"order": "spins opposed in all of the Np–Np pairs at 6.80 Å and all at 7.53 Å", "energy_meV_per_magnetic_atom": 0.5}, {"order": "spins opposed in 3/4 of the Np–Np pairs at 6.80 Å and half at 7.53 Å", "energy_meV_per_magnetic_atom": 0.5}, {"order": "spins opposed in half of the Np–Np pairs at 6.80 Å and none at 7.53 Å", "energy_meV_per_magnetic_atom": 0.6}]}, "ground_state": {"method": "r²SCAN+rVV10", "program": "dft", "energy_above_hull_meV_per_atom": 102}, "notes_on_the_results": {"notes": ["By their coarse meshes of k-points, the list's energies can be several meV off.", "The lowest orders that were compared lie within 1 meV per magnetic atom of each other, so in this method the crystal would order only below about 10 K, if at all, unless other pairs of spins couple more strongly.", "The crystal's relaxation moved far from the starting structure.", "The magnetic order is undecided, since the lowest states are too close to rank with confidence. One of them has opposed spins and no net moment, and the values are for another.", "This is the lowest state found from 12 collinear starts. The list's distances and energies, per Np, are from rougher runs with fewer k-points, on the structure relaxed from parallel spins. With the full k-points, and relaxed only where that promised a gain, the best other state lies 0.5 meV per Np higher. The gap depends on the order: in r²SCAN+rVV10 and on the same k-points, another state, with opposed spins and no net moment, has a gap that is 0.13 eV wider. The list leaves out further states, from +0.7 up."]}}